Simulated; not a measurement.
{"formula": "ZrZn2Ga3", "space_group": "Cmmm", "property": "plasma frequency and Fermi velocity", "method": {"name": "r²SCAN", "program": "The DFT code and BoltzTraP2 26.3.1", "known_error": "In our tests on 28 metals, its plasma frequencies missed the measured ones by 13% in the median and were mostly too high, most of all in the magnets Fe and FeSn, at 1.7 and 2.6 times the measured."}, "notes": ["BoltzTraP2 interpolated the bands from 904 irreducible k-points. The sums over the Fermi surface are at 300 K, without spin–orbit coupling. The plasma frequency is Drude's, unscreened. All electrons are taken to have one mean free path λ, which isn't calculated. Correlations that make electrons heavier are left out."], "structure": {"cell": {"a": 4.001, "b": 12.231, "c": 3.976}, "sites": [["Zr", "2a", 0, 0, 0], ["Zn", "4i", 0, 0.3243, 0], ["Ga", "2c", 0.5, 0, 0.5], ["Ga", "4j", 0, 0.172, 0.5]], "relaxed_in": "r²SCAN", "starting_structure": "a calculated one from the Alexandria database"}, "values": {"plasma_frequency_eV": 4.87, "rms_fermi_velocity_1e5_m_per_s": 7.86, "resistivity_times_mean_free_path_1e-16_ohm_m2": 18.5, "lowest_plasma_frequency_eV": 4.42, "highest_plasma_frequency_eV": 5.52, "resistivity_times_mean_free_path_along_best_axis_1e-16_ohm_m2": 15.4, "resistivity_times_mean_free_path_along_worst_axis_1e-16_ohm_m2": 20.8}, "ground_state": {"method": "r²SCAN", "program": "dft", "energy_above_hull_meV_per_atom": 64, "magnetic_order": "none"}, "notes_on_the_results": {"notes": ["The plasma frequency is 5.52 eV along a, 4.60 along c and 4.42 along b, with a root mean square of 4.87. On their own k-mesh, these sums have 0.24 states per eV and atom at the Fermi level.", "The resistivity times λ is 15.4 × 10⁻¹⁶ Ω m² along a, 20.2 along c and 20.8 along b, with a harmonic mean of 18.5."]}, "run_times": {"this_property": ["r²SCAN single point with band energies (6 atoms, 480 k-points, bands at 136 k-points): 13 s on 4 vCPUs (AMD EPYC).", "r²SCAN single point with band energies, 4 runs (6 atoms, 480 k-points): from 6 s (bands at 342 k-points) to 8 s (bands at 904 k-points) on 16 vCPUs (AMD EPYC), summing to 28 s.", "BoltzTraP2, band interpolation and Boltzmann transport, 3 runs (6 atoms, 4 bands): from 9 s (136 irreducible k-points) to 10 s (904 irreducible k-points) on 4 vCPUs (AMD EPYC), summing to 29 s.", "Together these used 10 vCPU-minutes."]}}